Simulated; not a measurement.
{"formula": "Pd2InAl", "space_group": "P2_1", "property": "optical response and colour of a metal", "method": {"name": "r²SCAN", "program": "dft", "known_error": "In our tests on 21 metals, its reflectance near 633 nm missed the measured one by 4 percentage points in the median, but by 19 to 28 in copper, TiN and AuAl₂, and in an earlier test by 38 in VN."}, "notes": ["The spectrum is that of independent particles, without local fields or spin–orbit coupling. The free electrons' damping isn't calculated, but taken as 0.1 eV. The transitions between bands are smeared by 0.1 eV, and their lifetimes, which would smooth peaks and dips, are left out.", "A reflectance is a flat surface's at normal incidence, and the colour is that of its mirror reflection in daylight. They and ε are means over polarisations. The film is free-standing and has that mean ε, and the sunlight is AM1.5G. The sphere is far smaller than the wavelength, and a value for a range is a mean over photon energy.", "The lowest plasmon is taken as the first energy at which ε₁ rises through zero with an ε₂ under 2, or under 5 if that zero is sharp. The strongest peak of energy loss can lie far higher. Over 8 eV ε₁ often grazes zero, so the plasmon can be many eV wide, and another zero could have counted. Its energy hasn't been tested against measurement."], "caution": "The crystal's structure or ground state is in some doubt; see the notes after the results.", "values": {"unscreened_plasma_energy_of_free_electrons_eV": 4.76, "least_unscreened_plasma_energy_over_polarisations_eV": 4.65, "polarisation_of_plasmon_and_onset": "none, as they are those of the mean ε", "lowest_plasmon_eV": 12.81, "interband_onset_eV": null, "reflectance_percent": {"450 nm": 55, "550 nm": 54, "633 nm": 54, "650 nm": 55}, "permittivity_at_633_nm": {"ε1": -1.9, "ε2": 18}, "interband_ε2": {"0.5 eV": 36, "0.75 eV": 51, "1 eV": 27, "1.25 eV": 27, "1.5 eV": 27, "2 eV": 18, "3 eV": 11, "5 eV": 5.9}, "plasmonic_quality_−ε1/ε2_at_633_nm": 0.11, "colour_CIELAB": {"L*": 79, "a*": 1, "b*": 0, "C*": 1}, "sunlight_absorbed_by_an_opaque_piece_percent": 40, "daylight_through_a_10_nm_film_percent": 25, "width_of_hyperbolic_range_eV": 0.0, "absorption_of_a_small_sphere_in_water_um2_per_um3": {"400 to 700 nm": 17, "700 to 1350 nm": 5.5}, "mean_interband_ε2_from_800_to_2500_nm": 34}, "structure": {"cell": {"a": 5.047, "b": 5.063, "c": 5.076, "beta": 91.92}, "sites": [["Pd", "2a", 0.1354, 0, 0.3783], ["Pd", "2a", 0.3443, 0.7158, 0.9078], ["In", "2a", 0.3435, 0.5055, 0.4076], ["Al", "2a", 0.1566, 0.1965, 0.9119]], "relaxed_in": "r²SCAN", "starting_structure": "a calculated one from the Open Quantum Materials Database"}, "ground_state": {"method": "r²SCAN", "program": "dft", "energy_above_hull_meV_per_atom": 55, "magnetic_order": "none"}, "notes_on_the_results": {"notes": ["The free electrons' plasma energy is 4.76 eV (4.8 at 4° from a, 4.8 along b and 4.7 nearly perpendicular to the ab plane). With the transitions between bands, the lowest plasmon lies at 12.81 eV, where the mean ε₁ rises through zero and ε₂, with the free electrons' part, is 1.7.", "Up to 8 eV, the mean ε₂ of the transitions between bands has a local peak of 58 at 0.7 eV. It is already over 1 at 0.3 eV, the lowest energy that is looked at, so no onset is given. A clear window, in which it stays under 1 just above the plasmon, is looked for only where the plasmon lies under 5 eV.", "The absorption of a small sphere of it in water has no strong, clear peak between 0.5 and 5 eV, but rises to 76 μm² per μm³ by 5 eV. The sphere's plasmon needs ε₁ near −3.5 and a small ε₂.", "The remaining notes are on the crystal's structure and ground state.", "Another structure of this formula, one from Alexandria in space group P4/mmm, lies 41 meV per atom below the crystal."]}, "run_times": {"this_property": ["r²SCAN single point with independent-particle optics (8 atoms, 432 k-points, 114 bands, k·p interpolation between the k-points): 2.5 min on 4 vCPUs (AMD EPYC)."]}}